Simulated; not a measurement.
{"subject": "Diffusion of one Co adatom on two layers of pseudomorphic Rh on Cu(111)", "series": ["Adatoms on two layers of pseudomorphic Rh on Cu(111), in which the adatom changes", "Co adatoms on Cu(111), with a pseudomorphic cap beneath them, in which the cap changes"], "method": {"r²SCAN+rVV10": "Plane-wave PAW in the DFT code, with a cutoff of 510 eV (the middle of a smooth one), 3 × 3 k-points centred on Γ, Gaussian smearing of 0.15 eV extrapolated to zero, and a dipole correction. Spin is collinear, with a free moment. Each site and saddle is converged to 0.03 eV/Å on DFT's own forces, and each saddle's DFT curvature along its path is negative or nearly zero, unless a doubt says otherwise. Forces had an SCF tolerance of 1e-6 eV an atom, which is looser than the default. Each energy had the default, and the program's search for lower electronic states. In a magnetic slab that search keeps the order of the slab's moments.", "PBEsol": "Converged in the same way at its own lattice constant (+0.1%), with a cutoff of 420 eV. r²SCAN+rVV10's points didn't give its barriers, so it had a search of its own, from those paths.", "RPBE": "Converged in the same way at its own lattice constant (+3.2%), with a cutoff of 420 eV. r²SCAN+rVV10's points didn't give its barriers, so it had a search of its own, from those paths.", "search": "The learned potential PET-OMat-S v1.0.0, corrected to this case's 109 r²SCAN+rVV10 points, proposed the structures. From 10 unlike places it found 4 sites and traced 19 paths between sites, and 6 exchanges with one surface atom, of which DFT followed the lowest if it came within about 0.6 eV of the hops. Every energy here is DFT's, but which sites a saddle joins, and the stability of each point in other directions, rest on that corrected potential.", "left_out": "The energies have no zero-point or thermal part, and no spin–orbit coupling. The cell is neutral, and the surface has no defects but those named."}, "known_errors": ["No measurement on a strained, capped, alloyed or partly covered metal was compared. Against 87 measured barriers on flat faces, mostly of metals, r²SCAN+rVV10's median error is 26% (0.08 eV), more often too high than too low, which misses our mark of 20%. Between cases that share an adatom or a substrate and differ by over 0.1 eV, it has the right order in 169 of 186 pairs, with a mean error of 47% of the mean difference. The measurements have errors too, and those of different laboratories sometimes differ severalfold. On the 67 that all three have, the median errors are 25% in r²SCAN+rVV10, 26% in PBEsol and 19% in RPBE.", "Against 26 measured adsorption energies of metal atoms, nearly all on metals, r²SCAN+rVV10's median error is 26% (0.53 eV; always guessing the measured median gives 15%), and it binds too strongly in 21. That misses our mark of 10%.", "A harder search from other starts, begun on another potential, was made for 24 random cases of this sort. It changed none of 31 barriers by over 0.03 eV, and 2 more had a value in only one of the searches. Rearranged structures are only met by chance, and it met one over 0.1 eV below the usual search's lowest in 1 of those cases. In one its lowest site was 1.6 eV (20%) higher.", "In 15 random cases on flat metals, two more layers with a finer k-mesh and more vacuum changed barriers by a mean of 0.01 eV (2% of their mean size) and at most 0.03 eV, and adsorption energies by a mean of 0.04 eV (1% or less of their mean size) and at most 0.14 eV. In 1 case the larger cell gave no barrier. In one more the two cells' lowest sites were unlike structures, 2.8 eV apart.", "In 11 random cases on flat metals, a wider cell changed barriers by a mean of 0.01 eV (3% of their mean size) and at most 0.07 eV, and adsorption energies by a mean of 0.04 eV (1% of their mean size) and at most 0.11 eV. In one more the two cells' lowest sites were unlike structures, 1.1 eV apart."], "meanings": "An adsorption energy is from the clean slab and the free atom, and is negative where the atom binds. A barrier for hopping is the highest saddle on the lowest route that was found from the adatom's lowest site to a copy of it, less that site's energy. A structure counts as rearranged, and not as a site, if an atom of the slab has left its place, or if the adatom lies over 2 Å below where it would touch the slab from above (by covalent radii). In an exchange the adatom takes a surface atom's place, and that atom becomes the adatom. Its barrier also counts from the lowest site.", "doubts": ["Some of these results are doubtful; see the notes after them."], "energies_eV": {"barrier for hopping, in the easiest direction": {"r²SCAN+rVV10": 0.181, "RPBE": 0.143}, "barrier for hopping, in any other direction": {"r²SCAN+rVV10": 0.557, "RPBE": 0.143}, "barrier for exchange with a surface atom": {"r²SCAN+rVV10": 0.695}, "adsorption energy": {"r²SCAN+rVV10": -4.222, "PBEsol": -4.764, "RPBE": -3.177}}, "not_found": ["The barrier for hopping in the easiest direction isn't given in PBEsol, as PBEsol's lowest route is at its top mostly a shift of the whole reconstructed layer, and not a move of the adatom. That route's top lies 0.53 eV above the site.", "The barrier for hopping in any other direction isn't given in PBEsol, as PBEsol's lowest route is at its top mostly a shift of the whole reconstructed layer, and not a move of the adatom. That route's top lies 0.53 eV above the site.", "The barrier for exchange with a surface atom isn't given in PBEsol, as PBEsol's lowest route slides a whole endless row of the surface, which only so small a cell allows. That route's top lies 0.87 eV above the site."], "agreement_between_methods": ["The barrier for hopping spans 0.038 eV among these 2 methods, or 23% of their mean size.", "The adsorption energy spans 1.587 eV among these 3 methods, or 39% of their mean size.", "They agree on the sign of each energy that more than one of them gives."], "rates_per_second": {"about": "At 25, 100, 250 and 400 °C, for crossing one copy of that saddle from the site that its barrier counts from, by transition-state theory with no tunnelling or recrossing. Every method takes r²SCAN+rVV10's prefactors, which treat the adatom alone, on a held slab, as a quantum harmonic oscillator. The prefactors haven't been checked against measurements, and an error of 0.1 eV in a barrier changes a rate 49-fold at 25 °C and 5.6-fold at 400 °C.", "hopping, in the easiest direction": {"prefactor": "2.8e12, 2.8e12, 2.8e12, 2.8e12 (assumed to be that for hopping in any other direction, so these rates may be tenfold off or more)", "note": "The barrier is under 3 kT from 400 °C in RPBE. The motion is then no longer by separate hops, and the rate is only a scale.", "r²SCAN+rVV10": "2.4e9, 9.9e9, 5.0e10, 1.2e11", "RPBE": "1.1e10, 3.2e10, 1.2e11, 2.3e11", "fastest_over_slowest": "4.4, 3.3, 2.3, 1.9"}, "hopping, in any other direction": {"prefactor": "2.8e12, 2.8e12, 2.8e12, 2.8e12 (from vibrations of 2.5, 3.9 and 6.3 THz at the site, and 3.4 and 6.4 THz across the saddle)", "note": "The barrier is under 3 kT from 400 °C in RPBE. The motion is then no longer by separate hops, and the rate is only a scale.", "r²SCAN+rVV10": "1.1e3, 8.3e4, 1.2e7, 1.9e8", "RPBE": "1.1e10, 3.2e10, 1.2e11, 2.3e11", "fastest_over_slowest": "1.0e7, 3.9e5, 9.7e3, 1.3e3"}, "exchange with a surface atom": {"prefactor": "2.8e12, 2.8e12, 2.8e12, 2.8e12 (assumed to be that for hopping in any other direction, so these rates may be tenfold off or more)", "r²SCAN+rVV10": "5.0e0, 1.1e3, 5.6e5, 1.7e7"}}, "routes_in_r²SCAN+rVV10": {"barrier for hopping, in the easiest direction": "On the corrected potential the route has 1 move, of 2.5 Å, and advances by (-1.3, 2.2) Å.", "barrier for hopping, in any other direction": "On the corrected potential the route has 3 moves, of 1.5, 3.3 and 1.3 Å, and advances by (3.8, 2.2) Å.", "barrier for exchange with a surface atom": "On the corrected potential the Rh atom that is pushed out ends 1.4 Å from where the adatom was."}, "sites_and_saddles_in_r²SCAN+rVV10": {"lowest site": {"place": "a bridge", "nearest_neighbours_A": "2 Rh at 2.46, 1 Rh at 2.51, 1 Rh at 2.55", "height_over_the_clean_slab's_outermost_atom_A": 1.53, "most_displaced_atom_of_the_slab": "Rh, by 0.53 Å", "adatom's_Bader_charge_e": 0.43, "adatom's_Hirshfeld_moment_muB": 2.35, "cell's_moment_muB": 11.14, "atoms_around_the_adatom_A": "Co 0.00 0.00 0.00; Rh 0.90 -0.95 -2.09; Rh -0.38 1.26 -2.08; Rh 2.00 1.15 -1.00; Rh -1.68 -0.97 -1.65; Rh 3.25 -1.03 -1.00; Rh 0.73 3.33 -1.00; Rh -0.44 -3.16 -1.81; Rh -2.95 1.20 -1.81"}, "saddle of the hop in the easiest direction": {"energy_over_the_lowest_site_eV": 0.181, "place": "0.3 Å from the site atop an atom", "nearest_neighbours_A": "1 Rh at 2.32, 1 Rh at 2.65, 1 Rh at 2.66", "height_over_the_clean_slab's_outermost_atom_A": 1.46, "most_displaced_atom_of_the_slab": "Rh, by 0.70 Å", "adatom's_Bader_charge_e": 0.43, "adatom's_Hirshfeld_moment_muB": 2.38, "cell's_moment_muB": 9.58, "adatom's_rough_share_of_the_motion_along_the_path": 0.28, "atoms_around_the_adatom_A": "Co 0.00 0.00 0.00; Rh 0.67 0.37 -2.19; Rh -2.09 0.23 -1.61; Rh -0.83 -1.95 -1.61; Rh 1.53 2.33 -0.77; Rh 2.80 0.13 -0.77; Rh -0.82 2.42 -1.89; Rh 1.70 -1.94 -1.89"}, "saddle of the hop in another direction": {"energy_over_the_lowest_site_eV": 0.557, "place": "0.3 Å from a bridge", "nearest_neighbours_A": "2 Rh at 2.37, 1 Rh at 2.83", "height_over_the_clean_slab's_outermost_atom_A": 1.7, "most_displaced_atom_of_the_slab": "Rh, by 0.55 Å", "adatom's_Bader_charge_e": 0.41, "adatom's_Hirshfeld_moment_muB": 2.38, "cell's_moment_muB": 11.26, "adatom's_rough_share_of_the_motion_along_the_path": 0.95, "atoms_around_the_adatom_A": "Co 0.00 0.00 0.00; Rh -0.72 1.08 -1.98; Rh 0.58 -1.17 -1.98; Rh -1.99 -1.15 -1.64; Rh 1.87 1.08 -2.18; Rh -3.27 1.02 -1.74; Rh -0.75 -3.35 -1.74; Rh 0.63 3.27 -2.22; Rh 3.15 -1.10 -2.22"}, "saddle of the exchange": {"energy_over_the_lowest_site_eV": 0.695, "nearest_neighbours_A": "1 Rh at 2.37, 1 Rh at 2.38, 1 Rh at 2.44, 1 Rh at 2.57", "height_over_the_clean_slab's_outermost_atom_A": 1.71, "most_displaced_atom_of_the_slab": "Rh, by 1.58 Å, with its neighbours 1 Co at 2.38, 1 Rh at 2.51, 1 Rh at 2.52, 1 Rh at 2.57, 1 Rh at 2.61 Å", "adatom's_Bader_charge_e": 0.4, "adatom's_Hirshfeld_moment_muB": 2.37, "cell's_moment_muB": 9.71, "adatom's_rough_share_of_the_motion_along_the_path": 0.24, "atoms_around_the_adatom_A": "Co 0.00 0.00 0.00; Rh 0.10 0.94 -2.18; Rh -1.67 -1.65 -0.41; Rh 1.58 -1.14 -1.47; Rh -2.21 0.83 -1.01; Rh 0.19 -3.31 -1.03; Rh -0.93 3.15 -1.34; Rh 2.80 1.02 -2.04; Rh -0.01 -1.89 -3.26; Rh 1.52 3.17 -2.10; Rh -3.39 -1.13 -2.18"}, "end of the exchange": {"energy_over_the_lowest_site_eV": 0.01, "place": "in the place of the atom that it pushed out", "nearest_neighbours_A": "1 Rh at 2.27, 1 Rh at 2.43, 1 Rh at 2.49, 1 Rh at 2.51, 1 Rh at 2.52, 1 Rh at 2.53, 1 Rh at 2.54, 1 Rh at 2.59", "height_over_the_clean_slab's_outermost_atom_A": -0.66, "most_displaced_atom_of_the_slab": "Rh, by 1.79 Å, with its neighbours 1 Co at 2.27, 1 Rh at 2.67, 1 Rh at 2.68, 1 Rh at 2.70, 1 Rh at 2.82 Å", "adatom's_Bader_charge_e": 0.51, "adatom's_Hirshfeld_moment_muB": 2.22, "cell's_moment_muB": 13.14, "atoms_around_the_adatom_A": "Co 0.00 0.00 0.00; Rh 1.02 0.20 2.01; Rh -0.89 -0.79 -2.12; Rh 0.34 1.44 -2.00; Rh 1.64 -0.78 -1.74; Rh -2.06 0.03 1.45; Rh -0.72 -2.08 1.25; Rh -0.66 2.23 1.02; Rh -2.11 1.21 -0.90; Rh 1.81 -2.01 0.70; Rh 1.77 2.17 0.32; Rh 0.22 -2.89 -1.07; Rh 3.17 0.12 0.44; Rh -3.06 -2.03 0.23; Rh 2.97 1.43 -1.90; Rh -0.91 3.53 -1.43; Rh -3.36 -0.77 -2.05; Rh -3.26 2.26 1.30; Rh -2.13 -2.94 -2.09"}}, "in_the_other_searches": {"PBEsol": {"lowest site": {"place": "a bridge", "nearest_neighbours_A": "2 Rh at 2.39, 1 Rh at 2.47, 1 Rh at 2.50", "size_of_the_adatom's_moment_muB": 2.06}, "saddle of the easiest hop": {"nearest_neighbours_A": "1 Rh at 2.32, 1 Rh at 2.48, 1 Rh at 2.50, 1 Rh at 2.57", "size_of_the_adatom's_moment_muB": 2.07}}, "RPBE": {"lowest site": {"place": "0.3 Å from an hcp hollow (above an atom of the second layer)", "nearest_neighbours_A": "1 Rh at 2.42, 2 Rh at 2.43", "size_of_the_adatom's_moment_muB": 2.2}, "saddle of the easiest hop": {"place": "0.3 Å from an fcc hollow (above no atom of the second layer)", "nearest_neighbours_A": "2 Rh at 2.38, 1 Rh at 2.77", "size_of_the_adatom's_moment_muB": 2.22}}}, "clean_surface": {"work_function_eV": {"r²SCAN+rVV10": 5.29, "PBEsol": 5.4, "RPBE": 5.06}, "top_layer's_d_band_centre_from_the_Fermi_level_eV": {"r²SCAN+rVV10": {"Rh": -2.21}}, "largest_Hirshfeld_moment_of_an_atom_muB": {"r²SCAN+rVV10": 0.21, "PBEsol": 0.0, "RPBE": 0.0}}, "free_atom": {"moment_muB": {"r²SCAN+rVV10": 3.0, "PBEsol": 3.0, "RPBE": 3.0}}, "notes_on_the_results": {"doubts": ["At the lowest site an atom far from the adatom has moved by 0.5 Å, so its energy probably depends on the cell's size.", "At the saddle of the hop in the easiest direction an atom far from the adatom has moved by 0.6 Å, so its energy probably depends on the cell's size.", "At the saddle of the hop in another direction an atom far from the adatom has moved by 0.6 Å, so its energy probably depends on the cell's size.", "At the saddle of the exchange an atom far from the adatom has moved by 0.8 Å, so its energy probably depends on the cell's size.", "The clean slab is magnetic in r²SCAN+rVV10 (up to 0.21 μB on an atom), but not in PBEsol and RPBE. That magnetism may be an error of the functional, which its values then carry."]}, "run_times": ["r²SCAN+rVV10 relaxation of a bulk metal in the DFT code (1 atoms): 8 s on 8 vCPUs (AMD EPYC).", "r²SCAN+rVV10 relaxation of a clean slab (80 atoms): 846 s on 16 vCPUs (AMD EPYC).", "search for sites and paths on the learned potential PET-OMat-S v1.0.0 (81 atoms): 1,456 s on 8 vCPUs (AMD EPYC).", "r²SCAN+rVV10 single points that steer the search in the DFT code, 27 runs (81 atoms): 18 to 46 s each on one H100.", "search for sites and paths on the learned potential PET-OMat-S v1.0.0, corrected to the DFT points so far, 11 runs (81 atoms): 401 to 1,897 s each on 16 vCPUs (AMD EPYC, Intel Xeon).", "r²SCAN+rVV10 points that settle a minimum, and its search for lower states, in the DFT code, 5 runs (81 atoms): 56 to 222 s each on one H100.", "r²SCAN+rVV10 points that settle a saddle, and its search for lower states, in the DFT code, 8 runs (81 atoms): 72 to 244 s each on one H100.", "r²SCAN+rVV10 single point of a clean slab, with the search for lower states, in the DFT code, 2 runs (80 atoms): 69 to 73 s each on one H100.", "r²SCAN+rVV10 states of a free atom in the DFT code (1 atoms): 152 s on 8 vCPUs (AMD EPYC).", "r²SCAN+rVV10 single points for the adatom's vibrations in the DFT code, 2 runs (81 atoms): 76 to 104 s each on one H100.", "PBEsol relaxation of a bulk metal in the DFT code (1 atoms): 7 s on 8 vCPUs (AMD EPYC).", "PBEsol relaxation of a clean slab, 2 runs (80 atoms): 59 to 263 s each on 16 vCPUs (AMD EPYC).", "PBEsol single point of a clean slab, with the search for lower states, in the DFT code (80 atoms): 543 s on 16 vCPUs (Intel Xeon).", "PBEsol states of a free atom in the DFT code (1 atoms): 26 s on 8 vCPUs (AMD EPYC).", "PBEsol points that settle a minimum, and its search for lower states, in the DFT code, 6 runs (81 atoms): 32 to 57 s each on one H100.", "PBEsol points that settle a saddle, and its search for lower states, in the DFT code, 11 runs (81 atoms): 41 to 106 s each on one H100.", "PBEsol single points that steer the search in the DFT code, 13 runs (81 atoms): 12 to 21 s each on one H100.", "search for sites and paths on the learned potential PET-OMAD-S v1.0.0, corrected to the DFT points so far, 3 runs (81 atoms): 635 to 1,181 s each on 16 vCPUs (AMD EPYC, Intel Xeon).", "RPBE relaxation of a bulk metal in the DFT code (1 atoms): 6 s on 8 vCPUs (AMD EPYC).", "RPBE relaxation of a clean slab, 2 runs (80 atoms): 54 to 247 s each on 16 vCPUs (AMD EPYC).", "RPBE single point of a clean slab, with the search for lower states, in the DFT code (80 atoms): 474 s on 16 vCPUs (Intel Xeon).", "RPBE states of a free atom in the DFT code (1 atoms): 30 s on 8 vCPUs (AMD EPYC).", "RPBE points that settle a minimum, and its search for lower states, in the DFT code, 4 runs (81 atoms): 36 to 58 s each on one H100.", "RPBE points that settle a saddle, and its search for lower states, in the DFT code, 5 runs (81 atoms): 48 to 141 s each on one H100.", "RPBE single points that steer the search in the DFT code, 3 runs (81 atoms): 17 to 25 s each on one H100.", "search for sites and paths on the learned potential PET-OMat-S v1.0.0, corrected to the DFT points so far, 3 runs (81 atoms): 173 to 868 s each on 8 vCPUs (AMD EPYC).", "r²SCAN+rVV10 relaxation of a clean slab (80 atoms): 27 s on one H100.", "PBEsol relaxation of a clean slab (80 atoms): 21 s on one H100.", "PBEsol single point of a clean slab, with the search for lower states, in the DFT code (80 atoms): 26 s on one H100.", "RPBE relaxation of a clean slab (80 atoms): 14 s on one H100.", "RPBE single point of a clean slab, with the search for lower states, in the DFT code (80 atoms): 31 s on one H100."]}